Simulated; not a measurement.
{"step": "the O vacancy + H₂ → 2 H on its cations", "site": "a vacancy of O", "place": "2.0 Å into the amorphous HfO₂ from interface 1, amorphous In₂O₃ under amorphous HfO₂", "stack": "amorphous HfO₂ on amorphous In₂O₃", "series": ["the reactions of one O vacancy (at O224, a vacancy of O) in a stack of amorphous HfO₂ on amorphous In₂O₃, by the reagent", "the step the O vacancy + H₂ → 2 H on its cations, at the O vacancy of amorphous HfO₂ in a stack of amorphous HfO₂ on amorphous In₂O₃, by its depth at interface 1, amorphous In₂O₃ under amorphous HfO₂"], "model": "The clean cell has 250 atoms and is 11.0 × 11.0 Å in the plane. It repeats 14 Å of amorphous In₂O₃ and 12 Å of amorphous HfO₂, with no vacuum. The periodic stack has 14 Å of amorphous In₂O₃ and 12 Å of amorphous HfO₂, with two abrupt interfaces and no hydrogen. Both glasses were melted and quenched together, with walls to keep their cations from mixing, on the learned potential NEP89, and then annealed on the learned potential PET-MAD, while a restraint kept the layers from polarising along the normal. This one was chosen from 8 that r²SCAN relaxed, by their energies, gaps, built-in fields and odd coordinations. r²SCAN aged it by keeping whichever of 420 local disturbances lowered it without ordering the glass further, and relaxed its atoms and its period at a fixed area. It is one model of many possible local structures.", "method": "Plane-wave PAW DFT in our DFT code, with waves that fade out about a cutoff of 510 eV and end at 561, the one k-point (¼, ¼, ¼) and 0.01 eV of Gaussian smearing. A model of springs sketched routes for this step, with its possible partners and the sides from which they meet. A learned potential followed those, and proposed 2 routes. The meta-GGA r²SCAN took a single point at each one's top, and relaxed the ends of each, with all atoms free in a fixed lattice. It ran a climbing-image nudged elastic band of five inner images on 2 of them, and the one with about the lowest top is given, with a preference for the named bonds and for low ends. The screened hybrid HSE06 then relaxed that route's ends and band again. The values in the double range-separated hybrid HISS are single points on HSE06's structures. The values in r²SCAN+rVV10 and the GGA RPBE are single points on r²SCAN's structures. The periodic images of each stage's fitted dipole are removed by this study's own model of layered dielectrics. Every functional's start, top and end were solved with a search for lower electronic states. This is one step at one site of one model, and another mechanism can be lower. The energies have no vibrations, tunnelling or temperature.", "known_errors": "Against 10 measured activation energies of H₂'s reaction with dangling bonds and of the H's loss, with zero-point terms, HSE06 was 0.35 eV off on average (16% of their size). That missed our marks, but beat predicting no change between like cases. The others' mean misses were: HISS 0.36 eV (17%), r²SCAN 0.39 eV (18%). At the Si and Ge of a channel, its barriers counted from H₂ in the gas were on average 0.33 eV too low (21%), and its energies to free an H atom 0.48 eV too high (18%). Some of the measured barriers count from H₂ dissolved in the oxide, which could move that first error by 0.1 eV (6%) either way. Those are all in Si, SiGe, SiC or SiO₂, and no other material's, passivant's or step's energy was checked. In 162 cases drawn at random, a wider search from another seed found a top over 0.1 eV lower in r²SCAN for 11, by up to 1.05 eV (65% of its barrier). In 124 cases, VASP's r²SCAN barrier on the same structures differed by 0.01 eV on average (0.9%). A site alone was relaxed once from the clean stack's structure, with no search for lower forms. ", "notes": ["In HSE06 and r²SCAN the start's H₂ is stretched, so it is bound to the site and not free.", "In HSE06 the path passes a well of at least 0.22 eV, so it is more than one step, and only one of its tops was climbed.", "The two paths differ in whether In46–O225 changes, so some of the functionals' spread may come from that.", "In HSE06, HISS, r²SCAN, r²SCAN+rVV10 and RPBE the start has two electrons in the stack's own bands, or on atoms further from the site. Its energy then may depend on this thin cell, so no barrier or reaction energy uses it.", "In r²SCAN, r²SCAN+rVV10 and RPBE the top is lower with more unpaired spins than the path had, and has that state's energy, without a relaxation of its own."], "conventions": "The reaction energy is the end's less the start's. Each is this route's own local minimum, with the reactants or the products side by side, and their lowest form can lie well under it. Atoms keep their numbers in the clean stack, but for added ones and the site's own H, which follow those, and z runs across the layers. Each near atom is given in one periodic image, so a bond may cross the cell's edge. An IAO charge is an atom's charge in our DFT code's intrinsic atomic orbitals.", "bonds_in_HSE06": {"broken": ["In31–O218", "Hf139–O220", "H251–H252"], "formed": ["In31–H252", "In46–O225", "Hf139–H251", "Hf149–H252"]}, "reverse_barrier_eV": {"HSE06": 1.26, "HISS": 1.47, "r²SCAN": 1.12, "r²SCAN+rVV10": 1.11, "RPBE": 0.97}, "eV over the neutral site alone and H₂ in the gas": {"top": {"HSE06": 1.31, "HISS": 1.28}, "end": {"HSE06": 0.05, "HISS": -0.19}}, "paths": {"HSE06": {"distance_along_it_angstrom": [0.0, 2.19, 3.7, 5.87, 7.58, 9.22, 10.52], "uncorrected_energy_eV": [0.0, 0.23, 0.01, 0.37, 0.43, 1.59, 0.33], "lengths_angstrom": {"In31–O218": [2.29, 3.28, 2.37, 2.25, 2.32, 2.83, 3.02], "In31–H251": [2.46, 2.53, 2.86, 2.42, 3.19, 2.73, 2.75], "In31–H252": [2.9, 3.03, 2.45, 3.07, 2.77, 2.0, 1.87], "In46–O225": [2.77, 2.43, 2.5, 2.77, 2.55, 2.46, 2.45], "Hf139–O220": [2.54, 3.13, 2.56, 2.6, 2.74, 3.25, 3.37], "Hf139–H251": [3.3, 2.81, 2.76, 2.6, 2.43, 2.41, 2.18], "Hf145–H251": [2.39, 2.61, 2.62, 2.04, 2.21, 1.96, 1.99], "Hf149–H252": [2.89, 2.49, 2.58, 3.67, 4.4, 3.19, 2.17], "H251–H252": [0.79, 0.75, 0.79, 0.8, 0.77, 0.99, 2.24]}}, "r²SCAN": {"distance_along_it_angstrom": [0.0, 1.33, 2.4, 3.76, 5.04, 6.23, 7.38], "uncorrected_energy_eV": [0.0, 0.02, 0.06, 0.0, 0.36, 1.74, 0.57], "lengths_angstrom": {"In31–O218": [2.35, 3.12, 3.19, 2.38, 2.57, 2.75, 3.04], "In31–H251": [2.45, 2.55, 2.76, 2.87, 3.04, 2.71, 2.76], "In31–H252": [2.89, 2.94, 2.75, 2.41, 2.3, 1.99, 1.88], "Hf139–O220": [2.59, 3.11, 3.12, 2.62, 2.93, 3.26, 3.41], "Hf139–H251": [3.31, 3.36, 2.78, 2.71, 2.44, 2.42, 2.23], "Hf145–H251": [2.42, 2.45, 2.66, 2.61, 2.37, 1.94, 1.98], "Hf149–H252": [2.85, 2.63, 2.43, 2.59, 3.21, 3.07, 2.18], "H251–H252": [0.79, 0.77, 0.76, 0.79, 0.82, 1.04, 2.26]}}}, "hydrogen's_vibrations_in_r²SCAN": {"moving_atoms_with_all_others_held": ["H251", "H252"], "harmonic_modes_per_cm": {"start": [390, 546, 639, 916, 1049, 3610], "top": ["832i", 582, 948, 1198, 1245, 1483], "end": [728, 858, 937, 1084, 1368, 1374], "H₂ in the gas": [4437]}, "zero_point_energy_to_add_eV": {"barrier": {"H": -0.105, "D": -0.074}, "top_over_H₂_in_the_gas": {"H": 0.06, "D": 0.04}, "reverse_barrier": {"H": -0.055, "D": -0.039}, "reaction_energy": {"H": -0.05, "D": -0.035}}}, "rates": {"about": "Estimates as (kT/h) exp(−barrier/kT), with any zero-point term above, and with no entropy or tunnelling. They are for atoms that already lie as at that end, so the supply of a reactant isn't in them. A barrier under 0.15 eV has none, nor has a path with no top between its ends, or an end that is held or that lies over a dip. The isotope ratio is from the harmonic partition functions of the modes above. An error of 0.1 eV is a factor of 18 at 125 °C, and of 6 at 400 °C.", "reverse at 125 °C": {"log10_per_second": {"HSE06": -2.3, "HISS": -5.0, "r²SCAN": -0.6, "r²SCAN+rVV10": -0.4, "RPBE": 1.3}, "spread_in_decades": 6.3, "rate_over_that_with_D_for_every_moving_H": 1.7}, "reverse at 400 °C": {"log10_per_second": {"HSE06": 4.1, "HISS": 2.6, "r²SCAN": 5.2, "r²SCAN+rVV10": 5.2, "RPBE": 6.3}, "spread_in_decades": 3.7, "rate_over_that_with_D_for_every_moving_H": 1.5}}, "electrons_in_HSE06": {"gap of amorphous In₂O₃, eV": 2.04, "start": {"iao_charges": {"H251": -0.1, "H252": 0.14, "Hf145": 1.56, "In31": 1.16, "Hf139": 1.61, "Hf149": 1.51}}, "top": {"iao_charges": {"H251": -0.11, "H252": 0.0, "Hf145": 1.38, "In31": 0.78, "Hf139": 1.58, "Hf149": 1.49}, "localised orbitals over the valence edge of amorphous In₂O₃": [{"eV": 2.34, "spin": "both", "filling": 1.0, "largest_shares": {"H252": 0.18, "H251": 0.17, "In31": 0.15, "O191": 0.06}}]}, "end": {"iao_charges": {"H251": -0.31, "H252": -0.22, "Hf145": 1.5, "In31": 1.05, "Hf139": 1.58, "Hf149": 1.5}, "localised orbitals over the valence edge of amorphous In₂O₃": [{"eV": 0.63, "spin": "both", "filling": 1.0, "largest_shares": {"H251": 0.41, "H252": 0.09, "O197": 0.06, "O191": 0.06}}]}}, "ends_in_HSE06": {"start": [{"atom": "H251", "bonds_angstrom": {"H252": 0.788, "Hf145": 2.389}, "bond_angles_degrees": [96.3]}, {"atom": "H252", "bonds_angstrom": {"H251": 0.788}}, {"atom": "Hf145", "bonds_angstrom": {"O207": 1.984, "O231": 2.003, "O191": 2.022, "O204": 2.04, "O68": 2.197, "H251": 2.389}}, {"atom": "In31", "bonds_angstrom": {"O237": 2.04, "O56": 2.045, "O191": 2.137, "O190": 2.152, "O218": 2.288}}, {"atom": "Hf139", "bonds_angstrom": {"O197": 2.006, "O107": 2.019, "O237": 2.02, "O113": 2.067, "O243": 2.468, "O250": 2.472, "O220": 2.538}}, {"atom": "Hf149", "bonds_angstrom": {"O243": 1.969, "O93": 2.003, "O190": 2.01, "O95": 2.103, "O218": 2.147}}], "end": [{"atom": "H251", "bonds_angstrom": {"Hf145": 1.986, "Hf139": 2.181}, "bond_angles_degrees": [149.2]}, {"atom": "H252", "bonds_angstrom": {"In31": 1.868, "Hf149": 2.168, "Hf145": 2.475}, "bond_angles_degrees": [95.1, 99.2, 159.3]}, {"atom": "Hf145", "bonds_angstrom": {"H251": 1.986, "O207": 2.053, "O191": 2.055, "O204": 2.055, "O231": 2.138, "O68": 2.249, "H252": 2.475}}, {"atom": "In31", "bonds_angstrom": {"H252": 1.868, "O237": 2.057, "O56": 2.09, "O191": 2.132, "O190": 2.168}}, {"atom": "Hf139", "bonds_angstrom": {"O197": 1.962, "O107": 2.045, "O237": 2.073, "O113": 2.139, "H251": 2.181, "O243": 2.284, "O250": 2.78}}, {"atom": "Hf149", "bonds_angstrom": {"O243": 2.004, "O190": 2.025, "O93": 2.039, "O218": 2.079, "O95": 2.106, "H252": 2.168}}]}, "near_atoms_in_HSE06_angstrom": {"start": {"H252": [0.26, -0.59, 0.84], "H251": [-0.3, -0.1, 1.09], "In31": [-2.12, 0.39, -0.5], "Hf145": [0.85, 1.93, 0.57], "O197": [1.42, -1.61, 0.18], "Hf139": [0.33, -2.17, -1.4], "O191": [-0.59, 1.84, -0.85], "O237": [-1.16, -0.86, -1.79], "O204": [2.0, 0.79, 1.81], "O243": [-1.11, -2.73, 0.52], "O207": [-0.46, 2.23, 2.03], "Hf149": [-2.24, -1.7, 1.76], "O68": [2.74, 1.48, -0.46], "O107": [1.7, -1.23, -2.54], "O218": [-2.43, 0.44, 1.77], "O190": [-3.31, -1.3, 0.1], "O95": [-1.3, -0.94, 3.48], "In24": [3.01, 0.37, -2.43], "O56": [-3.81, 1.54, -0.56], "Hf132": [-1.32, 1.13, 3.67], "O231": [1.69, 3.74, 0.54], "Hf141": [2.76, -2.98, 0.73], "O113": [-0.35, -4.12, -1.53], "O250": [2.25, -3.72, -1.21], "O185": [-4.08, -0.98, -2.41], "O220": [-0.53, -2.48, -3.77], "O93": [-3.87, -2.64, 2.45], "In13": [-4.66, 1.04, -2.45], "O219": [-1.28, -3.56, 3.76], "O129": [-5.08, -0.17, 1.61], "O235": [-2.57, -4.94, 1.68], "O225": [-2.49, -5.35, -4.06], "In46": [-3.62, -3.83, -6.08]}, "top, those over 0.1 Å from the start": {"H252": [0.0, 0.0, 0.0], "H251": [0.82, 0.18, -0.53], "In31": [-1.9, 0.4, -0.47], "Hf145": [0.72, 1.87, 0.44], "O197": [1.5, -1.71, 0.37], "Hf139": [0.33, -2.09, -1.18], "O191": [-0.58, 2.14, -1.06], "O237": [-1.19, -0.95, -1.97], "O204": [1.92, 0.75, 1.72], "O207": [-0.61, 2.26, 1.95], "Hf149": [-2.17, -1.54, 1.75], "O218": [-2.72, 0.42, 2.24], "O95": [-1.05, -0.91, 3.44], "O56": [-3.68, 1.54, -0.59], "O113": [-0.35, -4.01, -1.56], "O220": [-0.63, -2.53, -4.25], "O93": [-3.79, -2.51, 2.52], "O129": [-5.17, -0.12, 1.56], "O225": [-2.57, -5.28, -4.21], "In46": [-3.58, -3.92, -6.0]}, "end, those over 0.1 Å from the start": {"H252": [-0.85, -0.1, 0.73], "H251": [0.74, 0.19, -0.82], "In31": [-1.99, 0.41, -0.66], "Hf145": [0.74, 1.77, 0.39], "O197": [1.57, -1.69, 0.4], "Hf139": [0.36, -1.93, -1.12], "O191": [-0.75, 2.11, -0.98], "O237": [-1.21, -0.91, -2.03], "O204": [1.92, 0.72, 1.72], "O243": [-1.06, -2.64, 0.52], "O207": [-0.59, 2.19, 1.9], "Hf149": [-2.15, -1.5, 1.75], "O107": [1.72, -1.37, -2.55], "O218": [-2.74, 0.43, 2.27], "O190": [-3.28, -1.16, 0.11], "O95": [-1.05, -0.91, 3.45], "In24": [2.93, 0.3, -2.33], "Hf141": [2.86, -3.06, 0.79], "O113": [-0.27, -3.93, -1.54], "O250": [2.4, -3.81, -1.12], "O220": [-0.64, -2.52, -4.29], "O93": [-3.76, -2.51, 2.49], "O219": [-1.2, -3.61, 3.83], "O129": [-5.15, -0.16, 1.53], "O225": [-2.57, -5.25, -4.2], "In46": [-3.58, -3.92, -6.0]}}, "other_routes_in_r²SCAN": ["It came to the given one's energies again."], "run_times": ["r²SCAN relaxation in our DFT code (250 atoms): 114 s on 16 vCPUs (AMD EPYC).", "r²SCAN single point with a search for lower states in our DFT code, 6 runs (249 to 251 atoms): 163 to 625 s each on 32 vCPUs (AMD EPYC, Intel Xeon).", "sketches of the reaction's routes from a model of springs: 5 s on 2 vCPUs (AMD EPYC).", "searches for saddles and their ends with a learned potential, and not DFT (251 atoms): 74 s on one shared H100.", "r²SCAN single point in our DFT code, 2 runs (251 atoms): 127 to 248 s each on 16 vCPUs (AMD EPYC, Intel Xeon).", "r²SCAN relaxation of a reaction's end in our DFT code, 5 runs (249 to 251 atoms): 214 to 686 s each on 16 vCPUs (AMD EPYC, Intel Xeon).", "r²SCAN elastic band in our DFT code, 2 runs (251 atoms): 1,613 to 2,183 s each on 32 vCPUs (Intel Xeon).", "HSE06 relaxation in our DFT code (250 atoms): 29 s on one H200.", "HSE06 single point with a search for lower states in our DFT code, 6 runs (249 to 251 atoms): 55 to 76 s each on one H200.", "HSE06 relaxation of a reaction's end in our DFT code, 3 runs (249 to 251 atoms): 21 to 35 s each on one H200.", "HSE06 elastic band in our DFT code (251 atoms): 400 s on one H200.", "HISS single point with a search for lower states in our DFT code, 6 runs (249 to 251 atoms): 75 to 124 s each on one H200.", "RPBE single point with a search for lower states in our DFT code, 6 runs (249 to 251 atoms): 95 to 682 s each on 32 vCPUs (AMD EPYC, Intel Xeon).", "r²SCAN+rVV10 single point with a search for lower states in our DFT code, 6 runs (249 to 251 atoms): 130 to 425 s each on 32 vCPUs (AMD EPYC, Intel Xeon).", "r²SCAN displacements of hydrogen in our DFT code, 3 runs (251 atoms): 491 to 613 s each on 16 vCPUs (AMD EPYC, Intel Xeon)."]}